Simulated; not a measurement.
{"formula": "La2IrPt3Ge4", "space_group": "P-4m2", "property": "magnetic moments under pressure", "method": {"name": "r²SCAN, from cells of slightly less and more volume with the shape and atoms relaxed, at 0 K", "program": "dft", "known_error": "In our tests of r²SCAN on three strongly magnetic metals, the net moment's fall with pressure was within 12% of the measured one in two of them, but three times too small in YFe₂, and in 29 crystals whose d ln m/d ln V was 1 or more, another meta-GGA found no magnetic order in half, and typically differed by a factor of two in the rest."}, "notes": ["The values leave out spin–orbit coupling."], "caution": "Some of these results are doubtful; see the notes after them.", "values": {"log_moment_slope_with_log_volume": null, "hydrostatic_bulk_modulus_GPa": 140}, "structure": {"cell": {"a": 4.328, "c": 10.245}, "sites": [["La", "2g", 0, 0.5, 0.2547], ["Ir", "1a", 0, 0, 0], ["Pt", "1b", 0.5, 0.5, 0], ["Pt", "2g", 0, 0.5, 0.6262], ["Ge", "1c", 0.5, 0.5, 0.5], ["Ge", "1d", 0, 0, 0.5], ["Ge", "2g", 0, 0.5, 0.8703]], "relaxed_in": "r²SCAN", "starting_structure": "a calculated one from the Alexandria database"}, "ground_state": {"method": "r²SCAN", "program": "dft", "energy_above_hull_meV_per_atom": 28, "magnetic_order": "ferromagnetic", "kind_of_order_is_decided_in_this_method": false}, "notes_on_the_results": {"notes": ["With 2% less and more volume (steps of 0.02 in ln V), and the shape and atoms relaxed, in the same magnetic order, the pressure changes by +2.93 and −2.67 GPa, which is a bulk modulus of 140 GPa. Each 1% of volume changes a by 0.41% and c by 0.19%.", "The moments are too weak for a slope, at 0.031 μB per atom. From the squeezed cell to the stretched one, the integral of the spin density's size is 0.022, 0.031 and 0.037 μB per atom.", "Its elastic constants didn't settle whether the structure is mechanically stable, and these results are for it with its symmetry kept.", "The remaining notes are on the crystal's structure and ground state.", "The magnetic order is undecided, since the lowest states are too close to rank with confidence. DFT often gives a metal weak moments that the real one lacks, so this one's may not be real.", "Spin–orbit coupling takes the ground state's largest spin moment from 0.18 to 0.12 μB."]}, "run_times": {"this_property": ["r²SCAN relaxation in a fixed cell, 7 runs (10 atoms, 486 k-points, spin-polarised): from 24 s (2 steps) to 1.7 min (4 steps) on 16 vCPUs, summing to 7.2 min."]}}